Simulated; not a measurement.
{"formula": "Zr3MnPd12", "space_group": "P4/mmm", "property": "magnetic ground state among collinear orders", "method": {"name": "r²SCAN", "program": "dft", "known_error": "On metals of V to Ni other than oxides and halides in our tests, it told rightly whether a magnet has a net moment or is an antiferromagnet in 82 of 96, made strong magnets' net moments 14% too large on average, and gave moments to 13 of 22 that have no magnetic order. Its competing phases and elements may have used any of our builds. Put on one zero, their energies agreed within 0.13 meV per atom in nine of ten, but about one magnetic run in fifty ended in another state."}, "notes": ["The moments are spins alone, and a site's is that within a sphere whose radius is about 0.4 of its atom's shortest bond.", "A label such as Pd2 counts that element's sites, in the structure's order.", "Plain r²SCAN's moments in the antiferromagnetic metals that we tested were about right where the measured ones are large, but 1 to 2 μB too high where those are about 2 μB or less. Plain r²SCAN also gives moments, small or large, to many metals that have no magnetic order."], "caution": "Some of these results are doubtful; see the notes after them.", "values": {"magnetic_order": "antiferromagnetic", "kind_of_order_is_decided_in_this_method": false, "net_moment_μB_per_formula_unit": 0.0, "site_moments_μB": {"Mn": [4.28, -4.28], "Pd2": [0.06, -0.06], "Pd5": [0.05, -0.05]}, "list_of_orders": [{"order": "parallel spins", "energy_meV_per_magnetic_atom": 0}, {"order": "the ground state's order (spins opposed in none of the Mn–Mn pairs at 3.98 Å and all at 15.86 Å)", "energy_meV_per_magnetic_atom": 0.7}, {"order": "spins opposed in 1/4 of the Mn–Mn pairs at 3.98 Å and none at 15.86 Å", "energy_meV_per_magnetic_atom": 26}, {"order": "spins opposed in half of the Mn–Mn pairs at 3.98 Å and all at 15.86 Å", "energy_meV_per_magnetic_atom": 28}, {"order": "spins opposed in all of the Mn–Mn pairs at 3.98 Å and none at 15.86 Å", "energy_meV_per_magnetic_atom": 70}]}, "structure": {"cell": {"a": 3.981, "c": 15.883}, "sites": [["Zr", "1a", 0, 0, 0], ["Zr", "2g", 0, 0, 0.2569], ["Mn", "1b", 0, 0, 0.5], ["Pd", "1c", 0.5, 0.5, 0], ["Pd", "1d", 0.5, 0.5, 0.5], ["Pd", "2h", 0.5, 0.5, 0.2505], ["Pd", "4i", 0, 0.5, 0.1253], ["Pd", "4i", 0, 0.5, 0.3766]], "relaxed_in": "r²SCAN", "starting_structure": "a calculated one from the Alexandria database"}, "ground_state": {"method": "r²SCAN", "program": "dft", "energy_above_hull_meV_per_atom": 0}, "notes_on_the_results": {"notes": ["By their coarse meshes of k-points, the list's energies can be several meV off.", "The magnetic order is undecided, since the lowest states are too close to rank with confidence. One of them has a net moment of 4.5 μB per formula unit, and the values are for another. Spins are parallel out to 14.35 Å, and opposed in all of the Mn–Mn pairs at 15.88 Å and in none at 15.93 Å. The spins form alternating (001) layers, 15.9 Å apart.", "This is the lowest state found from seven collinear starts. The list's distances and energies, per Mn, are from rougher runs with fewer k-points, on the structure relaxed from parallel spins. With the two compared states relaxed and with the full k-points, this state lies 1.0 meV per Mn below parallel spins. The list leaves out further states, from +29 up."]}}